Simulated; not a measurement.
{"property": "XPS core-level shifts at a defect", "host": "silicon", "formula": "Si", "space_group": "Fd-3m", "defect": "Tl on a site of Si", "symbol": "Tl_Si(-1)", "charge": -1, "series": ["Core-level shifts of the host's atoms around a guest on a site of Si in silicon"], "method": "Every value is calculated by DFT, and not measured, in the plane-wave PAW program VASP 6.6.1. The cell has 216 sites, on a lattice from r²SCAN in our DFT code, with one mean-value k-point, a cutoff of 320 eV and the PAW files Si_GW and Tl_d. The start is the lowest state of this charge in an earlier search of many sites, shapes and spins, in r²SCAN and HSE06. Its relaxation is in the meta-GGA r²SCAN, as a closed shell. That state's bonds, charges and core levels are used to choose at most three atoms, within 5.5 Å of the defect. On that structure, r²SCAN, the screened hybrid HSE06 and the GGA PBEsol give each one's binding energy as the difference of two total energies (ΔSCF), without and with a whole core hole. Its electron leaves the cell, the valence electrons relax, and the atoms and the other core electrons are held. The hole has no spin, and there is no spin–orbit coupling. Such an energy holds a constant of the PAW file, so only its shift is given, from a reference in the same supercell. Our own code aligns each cell with the perfect one by its far atoms' core levels, and takes out the potential of a charged defect's images, as Kumagai and Oba's point charges (Phys. Rev. B 89, 195205) in the crystal's calculated static permittivity. The warm-ups start from neutral atoms' density, which in a charged cell draws a harmless warning from VASP's mixer (BRMIX).", "definitions": "A positive shift is to a higher binding energy. It's that between two peaks of one sample, with one Fermi level, in the limit of few defects. A defect that moves the Fermi level also moves all the peaks together, which isn't counted. A charged defect's own potential is counted, with no screening by free carriers or by a nearby defect of the other sign. The initial-state part is from the Kohn–Sham core level in the ground state, and the screening part is the rest, which is negative where the electrons screen the hole better than at the reference. The final state is the one that an SCF with a closed shell reached, and there are no satellites, widths or intensities. Few atoms lie beside a dilute defect, so a shift doesn't show that its peak could be seen. A small v is a vacancy.", "lab_check": "This method missed its lab check, whose mark was a mean miss of 25%. On 36 shifts of a host's atom with one or two known bonds changed, r²SCAN's mean miss was 0.63 eV, or 56% of the measured shifts' mean size (59% in HSE06 and 52% in PBEsol). Of the 34 that were measured at 0.3 eV or more, it gave 33 the right sign and 1 almost no shift, but it gave the smaller shift of Si–H in silicon the wrong sign. All are lines of O, C, Si, Ge or As, so no metal's line was checked, and none was measured at a lone defect in a bulk crystal. They are of the same bond at a surface, at an interface or in a film, where its strain, screening and charge differ. Our shift was too large in 13 of the 14 where our defect was charged (mostly O–H), and too small in 15 of the 22 where it was neutral. On 6 shifts between two forms of a guest, mostly in heavily doped or implanted samples, r²SCAN's mean miss was 2.55 eV (89%), with every sign right. Most of that miss is from two shifts in SiO₂ between forms of opposite charge, which it made about 2.5 times too large.", "known_error": "In our tests in r²SCAN, a cell about twice as large moved 35 shifts at 16 charged defects by a mean 0.02 eV (1.5% of their mean size) and at most 0.08, and 12 shifts at 6 neutral ones by a mean 0.04 eV (6%) and at most 0.15, at a deep defect in silicon. A cutoff of 600 eV with harder PAW files for the light elements moved 20 shifts by a mean 0.01 eV (0.7%). Like atoms' core levels in the perfect cells differ by up to 0.04 eV, and mostly by under 0.01, so a shift of under 0.1 eV means little. Searching 47 defects again, with three times the random moves, found a state that was over 0.1 eV lower at 5 of their 154 stable charges (3%), all in oxides.", "notes": ["Tl's own line isn't given, as this defect is the reference for Tl's other forms in this crystal.", "With one k-point, atoms that should be alike beside a deep defect in silicon can differ in their places and shifts, and the most shifted of them is the one given. ", "In our tests on a few gas molecules, the frozen core of this PAW file for Si made Si 2p shifts about 10% larger than all-electron ΔSCF's in PySCF with bonds to F or Cl, and about 20% with bonds to O."], "lines": [{"line": "Si 2p", "atom": "Si4", "which": "the Si whose bonds the defect changes most, or one of several such, which is on or near a site of its own, 2.5 Å from the nearest part of the defect", "neighbours_in_r²SCAN": "3 Si at 2.33 Å and 1 Tl at 2.53 Å", "against": "the line of Si in the perfect crystal", "shift_eV": {"r²SCAN": -0.77, "HSE06": -0.79, "PBEsol": -0.7}, "agreement_between_methods": "The three methods agree on the sign. They span 0.09 eV, or 12% of their mean size.", "parts_in_r²SCAN_eV": {"initial_state": -0.69, "screening": -0.08}, "alignment_and_images_included_in_r²SCAN_eV": -0.19, "reference_sites_in_r²SCAN": [{"neighbours": "4 Si at 2.36 Å"}]}], "structure_in_r²SCAN": {"shape": "One Tl lies on a 4-fold site of Si, with 4 Si at 2.53 Å.", "largest_force_eV_per_Å": 0.02, "triplet_above_the_closed_shell_at_this_structure_and_k_point_eV": 0.96, "nearest_and_most_shifted_atoms": {"columns": "atom, x, y and z (Å from the defect's middle), and initial-state shift (eV; Si 2p) from its own site in the perfect crystal, or for one of the defect's own atoms from its reference", "rows": ["Tl1 0.000 0.000 0.000 –", "Si2 1.459 1.462 1.457 -0.68", "Si3 1.459 -1.457 -1.462 -0.68", "Si4 -1.458 1.460 -1.461 -0.69", "Si5 -1.462 -1.459 1.458 -0.66", "Si6 -0.016 -2.749 2.748 -0.33", "Si7 -2.752 -0.013 2.748 -0.33", "Si8 -2.752 -2.749 0.012 -0.33", "Si9 2.754 0.022 2.749 -0.33", "Si10 2.754 -2.750 -0.023 -0.33", "Si11 0.019 2.756 2.749 -0.33", "Si12 2.751 2.754 0.014 -0.33", "Si13 2.751 -0.015 -2.755 -0.33", "Si14 0.019 -2.750 -2.757 -0.33", "Si15 -2.752 2.756 -0.023 -0.33", "Si16 -0.017 2.754 -2.755 -0.33", "Si17 -2.752 0.022 -2.757 -0.33"]}, "primitive_cell_Å": ["0.0000 2.7221 -2.7221", "-2.7221 -2.7221 0.0000", "0.0000 2.7221 2.7221"], "supercell_matrix": [[-3, -6, -3], [-3, 0, 3], [-3, 0, -3]], "nearest_image_Å": 16.3}, "run_times": ["r²SCAN relaxation in VASP, with core levels and a triplet's single point (216 atoms): 420 s on 16 vCPUs (AMD EPYC).", "r²SCAN relaxation of the perfect cell in VASP, with core levels and Bader charges (216 atoms): 466 s on 16 vCPUs (AMD EPYC).", "r²SCAN single point in VASP, and its Bader charges in critic2 (216 atoms): 447 s on 16 vCPUs (Intel Xeon).", "r²SCAN single points without a core hole and with each, in VASP, from a semilocal warm-up, 2 runs (216 atoms): 408 to 488 s each on 16 vCPUs (AMD EPYC, Intel Xeon).", "HSE06 single point without a core hole, in VASP, from a semilocal warm-up, 2 runs (216 atoms): 986 to 1,251 s each on 16 vCPUs (AMD EPYC).", "HSE06 single point with a core hole, in VASP, from a semilocal warm-up, 2 runs (216 atoms): 870 to 1,538 s each on 16 vCPUs (AMD EPYC, Intel Xeon).", "PBEsol single points without a core hole and with each, in VASP, from a semilocal warm-up, 2 runs (216 atoms): 297 to 308 s each on 16 vCPUs (AMD EPYC).", "PBEsol single point without a core hole, in VASP, from a semilocal warm-up (216 atoms): 156 s on 16 vCPUs (AMD EPYC)."]}